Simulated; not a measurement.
{"formula": "La2Co2AlC", "space_group": "Immm", "property": "orbital make-up of the electronic states", "method": {"name": "r²SCAN, with Löwdin's projections of the states", "program": "our DFT code", "known_error": "In our tests on 61 crystals, our DFT code and VASP agreed within 0.05 eV on a centre and 1 point on a share nine times in ten, but another choice of orbitals often changes a share by 10 to 60% of itself, and typically moves a centre by 0.1 eV, or by 0.3 for an early metal's d and 0.7 for a metal's p."}, "notes": ["Our DFT code projects the states on free atoms' orbitals, made orthogonal by Löwdin's method, and our own script averages over energy, so counts and shares are approximate.", "A shell's centre is the mean energy of the middle 80% of its filled states, over all its element's atoms, and its marks are the means around their 10% and 90% points. Its count includes its share of the bonds, so a formally empty shell has one too.", "Energies are from the Fermi level, and states are counted down to −12 eV, or −17 for La 5d, Al 3p and C 2p. A shell may have gaps between its marks, so its centre is a mean and needn't be a level. Weight in a distant band can pull a mark far out, and the centre too.", "Densities of states are of both spins, and are converged to about 5%, except beside narrow peaks and in dips. Those at the Fermi level are averaged over about 0.1 eV, so beside a steep edge they take in its tail.", "The rest of the states lies in shells that aren't named, such as most elements' outer s, or in no orbital, as between the atoms. Most metals' empty p shells aren't projected on, so their neighbours' counts and shares take in part of that weight.", "The d shell of La is wide enough to take in part of the neighbours' states, so its weight in the filled states and at the Fermi level can be too high.", "The f shell of La is empty in the free atom, so its count is mixed in from other states, and its weight in the filled states and at the Fermi level depends much on the projection."], "caution": "The crystal's structure or ground state is in some doubt; see the notes after the results.", "values": {"filled_shells": {"La 5d": {"electrons_per_atom": 2.1, "centre_eV": -2.35, "lower_mark_eV": null, "upper_mark_eV": -0.4}, "La 4f": {"electrons_per_atom": 0.2, "centre_eV": -1.82, "lower_mark_eV": -4.8, "upper_mark_eV": -0.3}, "Co 3d": {"electrons_per_atom": 7.8, "centre_eV": -2.08, "lower_mark_eV": -4.0, "upper_mark_eV": -0.9}, "Al 3p": {"electrons_per_atom": 2.3, "centre_eV": -2.14, "lower_mark_eV": -4.0, "upper_mark_eV": -0.5}, "C 2p": {"electrons_per_atom": 3.2, "centre_eV": -3.62, "lower_mark_eV": -5.1, "upper_mark_eV": -1.2}}, "states_at_the_fermi_level_per_eV_per_atom": 0.56, "mean_states_per_eV_per_atom_in_ranges_from_the_fermi_level": {"−1.5 to 0 eV": 0.85, "−0.3 to 0 eV": 0.52, "0 to 0.3 eV": 0.64, "0 to 1.5 eV": 0.83}, "shares_at_the_fermi_level_percent": {"La 5d": 40, "Co 3d": 32, "Al 3p": 12, "C 2p": 5, "La 4f": 4, "the rest": 8}, "states_at_the_fermi_level_per_eV_per_atom_of_its_element": {"La 5d": 0.67, "La 4f": 0.06, "Co 3d": 0.55, "Al 3p": 0.4, "C 2p": 0.15}}, "structure": {"cell": {"a": 4.216, "b": 6.024, "c": 9.065}, "sites": [["La", "4i", 0, 0, 0.3109], ["Co", "4g", 0, 0.2056, 0], ["Al", "2b", 0, 0.5, 0.5], ["C", "2d", 0.5, 0, 0.5]], "relaxed_in": "r²SCAN", "starting_structure": "a calculated one, made by putting other elements into a structure from the Materials Project or the Crystallography Open Database and relaxing it with the learned potential PET-OMat"}, "ground_state": {"method": "r²SCAN", "program": "our DFT code", "energy_above_hull_meV_per_atom": 0, "magnetic_order": "antiferromagnetic"}, "notes_on_the_results": {"notes": ["Part of La 5d lies far down, among the s bands, which pull its lower mark down to −6.7 eV, so that isn't given as a value.", "Within 1.5 eV of the Fermi level the density of states, per eV and atom and averaged over about 0.1 eV, is highest (1.48) at +0.65 eV. It stays above half of that from +0.23 to +1.03 eV. Within 1.5 eV of the Fermi level it is lowest (0.38) at +1.25 eV.", "The remaining notes are on the crystal's structure and ground state.", "DFT often gives a metal weak moments that the real one lacks, so this one's may not be real."]}, "run_times": {"this_property": ["Our DFT code, r²SCAN single point with density of states (12 atoms, 245 k-points, 1,440-point k-mesh for the density of states, spin-polarised): 1.8 min on 16 vCPUs (AMD EPYC)."]}}